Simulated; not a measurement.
{"formula": "MgIn2Al", "space_group": "I-4m2", "property": "optical response and colour of a metal", "method": {"name": "r²SCAN", "program": "dft", "known_error": "In our tests on 21 metals, its reflectance near 633 nm missed the measured one by 4 percentage points in the median, but by 19 to 28 in copper, TiN and AuAl₂, and in an earlier test by 38 in VN."}, "notes": ["The spectrum is that of independent particles, without local fields or spin–orbit coupling. The free electrons' damping isn't calculated, but taken as 0.1 eV. The transitions between bands are smeared by 0.1 eV, and their lifetimes, which would smooth peaks and dips, are left out.", "A reflectance is a flat surface's at normal incidence, and the colour is that of its mirror reflection in daylight. They and ε are means over polarisations. The film is free-standing and has that mean ε, and the sunlight is AM1.5G. The sphere is far smaller than the wavelength, and a value for a range is a mean over photon energy.", "The lowest plasmon is taken as the first energy at which ε₁ rises through zero with an ε₂ under 2, or under 5 if that zero is sharp. The strongest peak of energy loss can lie far higher. Over 8 eV ε₁ often grazes zero, so the plasmon can be many eV wide, and another zero could have counted. Its energy hasn't been tested against measurement."], "values": {"unscreened_plasma_energy_of_free_electrons_eV": 9.34, "least_unscreened_plasma_energy_over_polarisations_eV": 9.2, "polarisation_of_plasmon_and_onset": "none, as they are those of the mean ε", "lowest_plasmon_eV": 12.03, "interband_onset_eV": null, "reflectance_percent": {"450 nm": 90, "550 nm": 90, "633 nm": 90, "650 nm": 90}, "permittivity_at_633_nm": {"ε1": -47, "ε2": 19}, "interband_ε2": {"0.5 eV": 111, "0.75 eV": 77, "1 eV": 85, "1.25 eV": 60, "1.5 eV": 51, "2 eV": 17, "3 eV": 4.9, "5 eV": 0.89}, "plasmonic_quality_−ε1/ε2_at_633_nm": 2.4, "colour_CIELAB": {"L*": 96, "a*": 0, "b*": 0, "C*": 0}, "sunlight_absorbed_by_an_opaque_piece_percent": 11, "daylight_through_a_10_nm_film_percent": 12, "width_of_hyperbolic_range_eV": 0.0, "absorption_of_a_small_sphere_in_water_um2_per_um3": {"400 to 700 nm": 3.4, "700 to 1350 nm": 1.1}, "mean_interband_ε2_from_800_to_2500_nm": 76}, "structure": {"cell": {"a": 4.358, "c": 9.237}, "sites": [["Mg", "2a", 0, 0, 0], ["In", "2b", 0, 0, 0.5], ["In", "2c", 0, 0.5, 0.25], ["Al", "2d", 0, 0.5, 0.75]], "relaxed_in": "r²SCAN", "starting_structure": "a calculated one from the Alexandria database"}, "ground_state": {"method": "r²SCAN", "program": "dft", "energy_above_hull_meV_per_atom": 111, "magnetic_order": "none"}, "notes_on_the_results": {"notes": ["The free electrons' plasma energy is 9.34 eV (9.2 across c and 9.6 along c). With the transitions between bands, the lowest plasmon lies at 12.03 eV, where the mean ε₁ rises through zero and ε₂, with the free electrons' part, is 0.07.", "Up to 8 eV, the mean ε₂ of the transitions between bands has a local peak of 111 at 0.6 eV. It is already over 1 at 0.3 eV, the lowest energy that is looked at, so no onset is given. A clear window, in which it stays under 1 just above the plasmon, is looked for only where the plasmon lies under 5 eV.", "At 633 nm, depending on the polarisation, it reflects 89% across c and 91% along c, a contrast of 3 points by the unrounded values.", "The absorption of a small sphere of it in water has no strong, clear peak between 0.5 and 5 eV, but rises to 52 μm² per μm³ by 5 eV. The sphere's plasmon needs ε₁ near −3.5 and a small ε₂."]}, "run_times": {"this_property": ["r²SCAN single point with independent-particle optics (4 atoms, 800 k-points, 400-point k-mesh for the optics, 48 bands, k·p interpolation between the k-points): 75 s on 4 vCPUs (Intel Xeon)."]}}